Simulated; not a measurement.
{"formula": "YPd8Au2", "space_group": "C2/m", "property": "electric field gradients and quadrupole couplings", "method": {"name": "r²SCAN", "program": "our DFT code", "known_error": "These runs use's own PAW data, which differ from the ground state's."}, "notes": ["The gradients are for atoms at rest. Vzz is the tensor's principal value of largest size. A coupling is the size of eQVzz/h, for the isotope's tabulated quadrupole moment Q (Stone, IAEA, INDC(NDS)-0833, 2021). A site's number counts its element's sites in the structure's order.", "Spin–orbit coupling is left out, which can move the gradients at and beside Au. In our tests it moved some heavy elements' by next to nothing, and Bi's in Bi₂Se₃ by over half."], "caution": "Some of these results are doubtful; see the notes after them.", "structure": {"cell": {"a": 14.381, "b": 4.056, "c": 6.349, "beta": 105.64}, "sites": [["Y", "2a", 0, 0, 0], ["Pd", "4i", 0.0907, 0, 0.4603], ["Pd", "4i", 0.1831, 0, 0.9102], ["Pd", "4i", 0.3626, 0, 0.8139], ["Pd", "4i", 0.4536, 0, 0.2767], ["Au", "4i", 0.2729, 0, 0.3597]], "relaxed_in": "r²SCAN", "starting_structure": "a calculated one from the Alexandria database"}, "values": {"sites": {"Y": {"Vzz_1e21_V_per_m2": -0.85, "asymmetry": 0.88}, "Pd1": {"Vzz_1e21_V_per_m2": 3.41, "asymmetry": 0.19, "isotope": "105Pd", "quadrupole_coupling_size_MHz": 54.5, "highest_NQR_line_MHz": 16.2}, "Pd2": {"Vzz_1e21_V_per_m2": 4.97, "asymmetry": 0.15, "isotope": "105Pd", "quadrupole_coupling_size_MHz": 79.4, "highest_NQR_line_MHz": 23.7}, "Pd3": {"Vzz_1e21_V_per_m2": -4.32, "asymmetry": 0.31, "isotope": "105Pd", "quadrupole_coupling_size_MHz": 69.0, "highest_NQR_line_MHz": 20.3}, "Pd4": {"Vzz_1e21_V_per_m2": -4.17, "asymmetry": 0.07, "isotope": "105Pd", "quadrupole_coupling_size_MHz": 66.6, "highest_NQR_line_MHz": 20.0}, "Au": {"Vzz_1e21_V_per_m2": -1.09, "asymmetry": 0.58, "Vzz_axis": "towards a neighbouring Pd", "isotope": "197Au", "quadrupole_coupling_size_MHz": 14.5, "highest_NQR_line_MHz": 7.63}}}, "ground_state": {"method": "r²SCAN", "program": "our DFT code", "energy_above_hull_meV_per_atom": 12, "magnetic_order": "none"}, "notes_on_the_results": {"notes": ["At Au, a coarser mesh of k-points changes the gradient by 13%.", "By Löwdin's projections in our DFT code, Au's d orbitals hold 9.73 electrons, and dxy + dx²−y² − (dxz + dyz)/2 − dz² is +0.01, with z along the axis of Vzz. These counts move charge from anions to cations, so they compare only between sites with like neighbours, and to about 0.03 electron. A positive imbalance makes Vzz more positive, but uneven p orbitals, which aren't counted, often outweigh it.", "The gradient at Pd1, Pd2, Pd3 and Pd4 is what is left of large parts that cancel. In our repeats of gradients over 0.3 × 10²¹ V/m² that passed our other checks, our DFT code's and VASP's sizes differed by over a quarter at 3 of 36 sites of Pd.", "The gradient at Au is less sure than the known error says. Those of linear gold(I) were 11 to 38% too small, and those of square-planar gold(III) up to 1.9 mm/s off, most of all where the measured one is near zero.", "At Y, Pd1, Pd2, Pd3 and Pd4, a coarser mesh of k-points may change the gradient by up to a quarter, or by 0.04 × 10²¹ V/m² where it is small.", "Where the asymmetry is near 1, Vzz's sign and axis say little."]}, "run_times": {"this_property": ["Our DFT code, r²SCAN single point with electric field gradients (11 atoms, 1,152 k-points): 30 s on 16 vCPUs (Intel Xeon).", "Our DFT code, r²SCAN single point with electric field gradients on a coarser k-mesh as a check (11 atoms, 540 k-points): 61 s on 4 vCPUs (Intel Xeon).", "Our DFT code, r²SCAN single point (11 atoms, 540 k-points): 27 s on 16 vCPUs (AMD EPYC).", "Together these used 19 vCPU-minutes."]}}